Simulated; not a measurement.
{"formula": "Ti6Nb2Pd", "space_group": "P-1", "property": "electric field gradients and quadrupole couplings", "method": {"name": "r²SCAN", "program": "our DFT code", "known_error": "In our tests on 74 crystals, none a known magnet or with a U, 83 quadrupole couplings lay typically 10% from the measured ones, but small ones can be far off, and in four salts with nearly degenerate d orbitals Fe's Mössbauer splittings were mostly 1.6 to 3 times too large."}, "notes": ["The gradients are for atoms at rest. Vzz is the tensor's principal value of largest size. A coupling is the size of eQVzz/h, for the isotope's tabulated quadrupole moment Q (Stone, IAEA, INDC(NDS)-0833, 2021). A site's number counts its element's sites in the structure's order.", "The gradient at Pd is what is left of large parts that cancel. In our repeats of gradients over 0.3 × 10²¹ V/m² that passed our other checks, our DFT code's and VASP's sizes differed by over a quarter at 3 of 36 sites of Pd and 12 of 55 of Pt.", "The gradients are those of the magnetic state, whose order, uneven filling of the orbitals or slight distortion can give a site a gradient or an asymmetry that the structure's symmetry forbids. Where it makes a site's atoms differ, the largest is given. An NQR line leaves out the hyperfine field of that order, which would split it."], "caution": "Some of these results are doubtful; see the notes after them.", "values": {"sites": {"Ti1": {"Vzz_1e21_V_per_m2": -1.72, "asymmetry": 0.47, "isotope": "49Ti", "quadrupole_coupling_size_MHz": 10.3, "highest_NQR_line_MHz": 2.15}, "Ti2": {"Vzz_1e21_V_per_m2": 1.45, "asymmetry": 0.24, "isotope": "49Ti", "quadrupole_coupling_size_MHz": 8.65, "highest_NQR_line_MHz": 1.84}, "Ti3": {"Vzz_1e21_V_per_m2": 1.46, "asymmetry": 0.27, "isotope": "49Ti", "quadrupole_coupling_size_MHz": 8.72, "highest_NQR_line_MHz": 1.85}, "Ti4": {"Vzz_1e21_V_per_m2": -1.88, "asymmetry": 0.9, "isotope": "49Ti", "quadrupole_coupling_size_MHz": 11.2, "highest_NQR_line_MHz": 2.19}, "Ti5": {"Vzz_1e21_V_per_m2": 2.17, "asymmetry": 0.32, "isotope": "49Ti", "quadrupole_coupling_size_MHz": 12.9, "highest_NQR_line_MHz": 2.75}, "Ti6": {"Vzz_1e21_V_per_m2": -0.56, "asymmetry": 0.28, "isotope": "49Ti", "quadrupole_coupling_size_MHz": 3.35, "highest_NQR_line_MHz": 0.712}, "Nb1": {"Vzz_1e21_V_per_m2": 5.0, "asymmetry": 0.81, "Vzz_axis": "at 45° to its shortest bond (to Nb)", "isotope": "93Nb", "quadrupole_coupling_size_MHz": 38.7, "highest_NQR_line_MHz": 6.09}, "Nb2": {"Vzz_1e21_V_per_m2": -4.32, "asymmetry": 0.06, "Vzz_axis": "along its bonds to Pd and Ti", "isotope": "93Nb", "quadrupole_coupling_size_MHz": 33.5, "highest_NQR_line_MHz": 5.57}, "Pd": {"Vzz_1e21_V_per_m2": -2.54, "asymmetry": 0.81, "isotope": "105Pd", "quadrupole_coupling_size_MHz": 40.6, "highest_NQR_line_MHz": 11.1}}}, "structure": {"cell": {"a": 5.355, "b": 7.098, "c": 9.144, "alpha": 108.46, "beta": 90.99, "gamma": 110.79}, "sites": [["Ti", "2i", 0.0669, 0.2181, 0.2991], ["Ti", "2i", 0.1645, 0.6515, 0.9087], ["Ti", "2i", 0.1616, 0.6629, 0.4185], ["Ti", "2i", 0.2743, 0.1139, 0.5342], ["Ti", "2i", 0.2784, 0.0969, 0.0146], ["Ti", "2i", 0.4059, 0.5575, 0.1452], ["Nb", "2i", 0.0296, 0.2104, 0.8039], ["Nb", "2i", 0.4999, 0.0023, 0.747], ["Pd", "2i", 0.3734, 0.5529, 0.6388]], "relaxed_in": "r²SCAN", "starting_structure": "a calculated one from the Alexandria database"}, "ground_state": {"method": "r²SCAN", "program": "our DFT code", "energy_above_hull_meV_per_atom": 66, "magnetic_order": "antiferromagnetic"}, "notes_on_the_results": {"notes": ["By Löwdin's projections, Nb1's d orbitals hold 4.69 electrons, and dxy + dx²−y² − (dxz + dyz)/2 − dz² is −0.07, with z along the axis of Vzz; Nb2's d orbitals hold 4.62 electrons, and dxy + dx²−y² − (dxz + dyz)/2 − dz² is +0.11, with z along the axis of Vzz. These counts move charge from anions to cations, so they compare only between sites with like neighbours, and to about 0.03 electron. A positive imbalance makes Vzz more positive, but uneven p orbitals, which aren't counted, often outweigh it.", "At Ti1, Ti2, Ti3, Ti4, Ti5, Ti6 and Pd, a coarser mesh of k-points may change the gradient by up to a quarter, or by 0.04 × 10²¹ V/m² where it is small.", "Where the asymmetry is near 1, Vzz's sign and axis say little.", "The remaining notes are on the crystal's structure and ground state.", "DFT often gives a metal weak moments that the real one lacks, so this one's may not be real."]}, "run_times": {"this_property": ["Our DFT code, r²SCAN single point with electric field gradients, 2 runs (18 atoms, spin-polarised): 12 min (648 k-points) and 13 min (315 k-points) on 16 vCPUs.", "Our DFT code, r²SCAN single point (18 atoms, 315 k-points, spin-polarised): 18 min on 16 vCPUs (Intel Xeon).", "Together these used 12 vCPU-hours."]}}